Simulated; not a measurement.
{"formula": "Li3TlTiS4", "space_group": "P-43m", "property": "point defect", "of": {"defect": "Mg on Li's site"}, "method": {"name": "r²SCAN+rVV10 supercell at one k-point, searched from several starting structures in PBEsol, corrected for its size, and set against HSE06's band edges", "program": "VASP 6.6.1, with our DFT code for the band edges and the permittivity, our DFT code for the search for higher spins, and pydefect 0.10.1 for the correction"}, "notes": ["Charges from +1 to −1 were calculated, in a supercell of 54 atoms whose images lie 10.5 Å apart. There, at one mean-value k-point, away from Γ, VASP relaxed eight defect structures with PBEsol, and then, with r²SCAN+rVV10, the best at each charge that the defect held. A relaxation stops, often at its first step in the second functional, once it is predicted to gain under 4 meV more in the first or 8 meV in the second, and that gain is counted. One that runs out of steps may have up to 50 meV left. The size correction (after Kumagai and Oba) uses a static permittivity of 7.6.", "The remaining notes are on the crystal's structure and ground state.", "The gap in r²SCAN+rVV10 is typically 20 to 30% too narrow, by our tests."], "caution": "Some of these results are doubtful; see the notes after them.", "structure": {"cell": {"a": 6.075}, "sites": [["Li", "3c", 0, 0.5, 0.5], ["Tl", "1a", 0, 0, 0], ["Ti", "1b", 0.5, 0.5, 0.5], ["S", "4e", 0.2869, 0.2869, 0.2869]], "relaxed_in": "r²SCAN+rVV10", "starting_structure": "a calculated one, made by putting other elements into a structure from the Materials Project or the Crystallography Open Database and relaxing it with the learned potential PET-OMat"}, "values": {"host_band_gap_eV": 3.6, "stable_charges": [1, 0, -1], "further_charges_may_be_stable": true, "transition_levels": [{"charges": "+1/0", "above_valence_band_eV": 2.77, "below_conduction_band_eV": 0.83}, {"charges": "0/-1", "above_valence_band_eV": 3.27, "below_conduction_band_eV": 0.33}], "formation_energy_with_fermi_level_at_valence_band_top_eV": {"+1": -1.4, "0": 1.38, "-1": 4.65}, "formation_energy_with_fermi_level_in_mid_gap_eV": 0.4, "growth_for_these_energies": {"favours_the_defect": "most", "chemical_potentials_from_elements_at_0_K_eV": {"Mg": -2.35, "Li": -1.74}, "in_equilibrium_with": ["the phases into which the crystal would decompose, in its place", "solid Li₂TiS₃ from Alexandria", "solid MgS from the Materials Project", "solid LiTiS₂ from the Materials Project"]}, "unpaired_electrons": {"+1": 0, "0": 1, "-1": 2}, "capture_of_a_carrier": {"charge_before": 0, "captures": "hole", "zero_phonon_line_eV": 2.77, "relaxation_energy_eV": 0.26, "mean_phonon_energy_meV": 45, "huang_rhys_factor": null, "classical_barrier_to_nonradiative_capture_eV": null, "emission_peak_if_radiative_eV": 2.51, "emission_width_at_300_K_eV": 0.31}}, "ground_state": {"method": "r²SCAN+rVV10", "program": "our DFT code", "energy_above_hull_meV_per_atom": 75, "magnetic_order": "none"}, "notes_on_the_results": {"notes": ["Aligned by the mean electrostatic potential, HSE06's valence-band top lies 0.31 eV below r²SCAN+rVV10's, and its conduction-band bottom 0.39 eV above r²SCAN+rVV10's, whose gap is 2.91 eV with the supercell's settings. These values leave out spin–orbit coupling. Unless it is said below, a deep level stays put while those edges move, so its depth changes by that edge's shift.", "At a charge of +1, it has 4 S at 2.49 Å and 2 Ti at 3.05 Å, where Li had 4 S at 2.53 Å and 2 Ti at 3.04 Å. At a charge of 0, with one unpaired electron and 81% of the atoms' spin on two Ti, it has 4 S at 2.47 Å and 2 Ti at 3.11 Å, where Li had 4 S at 2.53 Å and 2 Ti at 3.04 Å. At a charge of −1, with two unpaired electrons and 77% of the atoms' spin on two Ti, it has 4 S at 2.48 Å and 2 Ti at 3.12 Å, where Li had 4 S at 2.53 Å and 2 Ti at 3.04 Å.", "These energies put the crystal 75 meV per atom above its competing phases of other formulas, so it is taken as level with them, which narrows the chemical potentials' range or fixes them.", "Where a closed shell's last filled and first empty orbitals lay close in energy and were at least partly localised, our DFT code relaxed it in r²SCAN+rVV10 both without spin and as a triplet. For the charge of −1, where they lay 0.09 eV apart, the triplet was then relaxed in VASP too, and there it lies 0.97 eV lower than the closed shell once the spread carriers have moved with the band edges (0.20 eV lower before), and so takes its place. No state with opposed spins and no net moment was sought.", "At a charge of 0 the defect can capture a hole from the valence-band top, which frees 2.77 eV. The atoms then move, by 2.1 amu^½ Å in mass-weighted distance, and give 0.26 eV to phonons, so the emission peaks at 2.51 eV. Of that relaxation, 0.16 eV is the correction for the cell's size, mostly for the ions' polarisation beyond it. The motion and its forces are only those within the cell. By the forces that set off that motion, the phonons' mean energy is 45 meV. That makes the band 0.26 eV wide at half its height in the cold, and 0.31 eV at 300 K. The classical barrier to capture and the Huang–Rhys factor are too sensitive to the small forces that were left on the initial structure to be given. Any error in HSE06's gap passes into these energies. Stiff modes rule the phonons' mean energy, so a Huang–Rhys factor made from it would be a lower bound. The hole is taken from its band's edge, though by this method it first traps itself in this crystal, by 0.55 eV, which would lower the zero-phonon line by as much. In our tests in GaN, this method's emission peaks were 0.15 to 0.9 eV too low.", "At a charge of −1 the extra electrons spread widely from each of the search's usual starting structures that settled in PBEsol, whose conduction band lies too low. So three distorted starting structures were relaxed again at a k-point where that band lies 0.16 eV higher. None gave a settled structure with those electrons localised in the gap. The triplet at that charge comes from a separate test. A DX centre isn't ruled out.", "With the Fermi level less than 1.40 eV above the valence-band top its energy is below zero, so it would form until it had pushed the Fermi level back. No growth is in equilibrium with so unstable a crystal. Its own atoms' chemical potentials are on average 0.08 eV higher than those that are used, and one element's may be many times that, which would shift the formation energies, but not the levels.", "The level (0/−1) lies inside r²SCAN's own conduction band, and would leave the gap if it moved with that edge to HSE06's. Each charge's spin was chosen at a k-point that splits degenerate levels, and in PBEsol unless another came close there or a triplet was run as above, so a higher one may be the true one. Only the nearest neighbours are listed, so longer bonds may be left out. In such a compound of Tl, HSE06's gap may be too wide as well as too narrow, and the levels' depths err with it. The edges' error also passes into the formation energies of charged states, and of those with a shallow or localised carrier."], "on_the_method": {"known_error": "Twenty donors' levels were 0.15 eV from measured ones on average, but the seven deeper than 0.1 eV were 0.4 off and the worst 1.4; formation energies were 0.5 eV off for Schottky and Frenkel pairs, nearly all in halides, and a like calculation of neutral oxygen vacancies was 0.8 eV off."}}, "run_times": {"this_property": ["Our DFT code, r²SCAN single point, 2 runs (9 atoms): 7 s (256 k-points) and 8 s (54 k-points) on 4 vCPUs (AMD EPYC).", "Our DFT code, r²SCAN single point with band energies, 3 runs (9 atoms): from 8 s (54 k-points, bands at 19 k-points) to 8 s (5×5×5 k-mesh, bands at 4 k-points) on 4 vCPUs, summing to 24 s.", "Our DFT code, HSE06 single point with band energies, 2 runs (9 atoms, 54 k-points): 23 s (bands at 2 k-points) and 30 s (bands at 1 k-point) on 16 vCPUs (Intel Xeon).", "Our DFT code, r²SCAN DFPT Γ-point phonons, permittivity and Born charges with their ground state (9 atoms, 5×5×5 k-mesh, further k-points of its own for the field's response): 20 s on 16 vCPUs (Intel Xeon).", "pydefect, finite-size charge corrections, 12 runs: 2 to 3 s each on 4 vCPUs (AMD EPYC), summing to 31 s.", "Our DFT code, r²SCAN+rVV10 relaxation of a supercell's atoms, to compare its spins, 2 runs (54 atoms, 1 k-point): 49 s (1 step) and 3.9 min (spin-polarised, 3 steps) on 4 vCPUs (Intel Xeon).", "Its runs, timed or not, include those on the perfect crystal, and any on an element, but not those behind its hull of competing phases."]}}